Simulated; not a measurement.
{"formula": "TaN", "space_group": "Fm-3m", "property": "vacancy", "of": {"defect": "N vacancy", "charge": 0}, "method": {"name": "r²SCAN supercell, relaxed in a fixed cell", "program": "dft", "known_error": "In 25 pure metals the vacancy's energy was 0.3 eV from the measured one on average and up to 1.1 eV off; no alloy or metallic compound was checked, and of magnetic compounds only two oxides, whose O vacancies were 0.3 and 0.9 eV too high."}, "notes": ["It is in a supercell of 54 atoms that repeats every 9.3 Å.", "The values leave out spin–orbit coupling."], "caution": "Some of these results are doubtful; see the notes after them.", "values": {"formation_energy_with_its_atom_put_in_its_element_eV": -0.87, "the_same_with_no_atom_moved_eV": 1.27, "element_as": "N₂ molecules", "change_of_net_moment_muB": 0.0}, "structure": {"cell": {"a": 4.396}, "sites": [["Ta", "4a", 0, 0, 0], ["N", "4b", 0.5, 0.5, 0.5]], "relaxed_in": "r²SCAN", "starting_structure": "a calculated one from the Materials Project"}, "ground_state": {"method": "r²SCAN", "program": "dft", "energy_above_hull_meV_per_atom": 397, "magnetic_order": "none"}, "notes_on_the_results": {"notes": ["Another defect let the crystal relax to a form that is 58 meV per atom lower, so the crystal is unstable at 0 K, and these numbers are for the undistorted form.", "Since its energy is below zero, the perfect crystal would give up some N to the element.", "Relaxing moves the nearest atoms: 6 Ta by 0.23 Å inwards on average.", "A learned potential (PET-OMat) finds the crystal itself ready to distort, which may be its own error, so DFT started from the undistorted crystal. Other minima weren't looked for, and one may be lower.", "The remaining notes are on the crystal's structure and ground state.", "The crystal lies 397 meV per atom above another structure of this formula, a measured one (COD 2106407) in space group P-62m."]}, "run_times": {"this_property": ["The learned potential PET-OMat, relaxations of a supercell with a vacancy (53 atoms, 1 defect position): 23 s on 16 vCPUs (AMD EPYC).", "r²SCAN relaxation in a fixed cell, 2 runs (3×3×3 k-mesh): 64 s (54 atoms, 11 steps) and 69 s (53 atoms, 12 steps) on 16 vCPUs (AMD EPYC).", "r²SCAN single point, 3 runs (53 atoms): from 15 s (3×3×3 k-mesh, spin-polarised) to 19 s (7×7×7 k-mesh) on 16 vCPUs (AMD EPYC), summing to 50 s.", "r²SCAN single point, 3 runs: from 1 s (2 atoms, 9×9×9 k-mesh) to 20 s (53 atoms, 3×3×3 k-mesh) on 4 vCPUs (AMD EPYC), summing to 23 s.", "Together these used 56 vCPU-minutes.", "Its runs, timed or not, include those on the perfect crystal, but not any shared ones behind its element's energy."]}}